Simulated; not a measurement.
{"formula": "NaClO4", "space_group": "Cmcm", "property": "relaxed structure and formation energy", "method": {"name": "r²SCAN", "program": "dft", "known_error": "On oxides and halides in our tests, it missed measured formation enthalpies by 0.07 eV per atom and volumes by 1% on average. Its competing phases and elements may have used any of our builds. Put on one zero, their energies agreed within 0.13 meV per atom in nine of ten, but about one magnetic run in fifty ended in another state."}, "notes": ["A learned potential took the relaxation's first steps, and DFT finished it. No distortion of lower symmetry was looked for, except any that an order of spins or orbitals brings, so the crystal may be unstable against one.", "The hull is built from a list of measured and predicted phases of these elements, in the same method. Most of those were relaxed by a learned potential and then loosely by DFT, which in a few left the potential's cell as it was.", "A label such as O1 counts that element's sites, in the structure's order.", "The formation energy is relative to bcc Na, Cl₂ molecules and O₂ molecules.", "The gap in r²SCAN is typically 20 to 30% too narrow, by our tests."], "structure": {"cell": {"a": 7.051, "b": 6.375, "c": 7.044}, "sites": [["Na", "4c", 0, 0.1571, 0.25], ["Cl", "4c", 0, 0.6605, 0.25], ["O", "8f", 0, 0.2057, 0.5842], ["O", "8g", 0.1664, 0.5274, 0.25]], "relaxed_in": "r²SCAN", "before_relaxation": {"source": "a measured one from the Crystallography Open Database", "space_group": "Cmcm", "cell": {"a": 7.085, "b": 6.526, "c": 7.048}, "sites": [["Na", "4c", 0, 0.1637, 0.25], ["Cl", "4c", 0, 0.6683, 0.25], ["O", "8f", 0, 0.2011, 0.5867], ["O", "8g", 0.1638, 0.5384, 0.25]]}}, "values": {"formation_energy_eV_per_atom": -0.652, "energy_above_hull_meV_per_atom": 66, "cohesive_energy_eV_per_atom": 2.94, "band_gap_eV": 6.63, "gap_is_direct": false, "least_direct_gap_eV": 6.98, "density_g_per_cm3": 2.57, "volume_Å3_per_atom": 13.19, "magnetic_order": "none", "dimensions_of_bonding": 3, "is_polar": false, "nearest_neighbours_Å": {"Cl–O": 1.45, "Na–O": 2.37}, "neighbours": {"Na": "8 O at 2.37 to 2.64 Å", "Cl": "4 O at 1.45 Å", "O1": "1 Cl at 1.45 Å and 2 Na at 2.37 and 2.59 Å", "O2": "1 Cl at 1.45 Å and 2 Na at 2.49 and 2.64 Å"}, "lowest_mixture_of_other_formulas": [{"formula": "O2", "space_group": "C2/m", "share_of_atoms": 0.667, "formation_energy_eV_per_atom": -0.028, "structure_is_from": "the Materials Project"}, {"formula": "NaCl", "space_group": "Fm-3m", "share_of_atoms": 0.333, "formation_energy_eV_per_atom": -2.098, "structure_is_from": "the Materials Project"}], "energy_above_that_mixture_meV_per_atom": 66}, "measured": ["Measured at an unlisted temperature: a = 7.085 Å, b = 6.526 Å and c = 7.048 Å (Wartchow and Berthold, Zeitschrift für Kristallographie 147, 307, 1978; COD 8103733). The relaxed volume is 2.8% smaller. In the measured cell, the relaxed fractional coordinates put every atom within 0.08 Å of its measured place.", "The measured enthalpy of formation is −0.661 eV per atom, at 298 K, by solution calorimetry, taken here to be of the form with space group Cmcm (Gilliland and Johnson, Journal of Research of the National Bureau of Standards Section A: Physics and Chemistry, 1961).", "A measured enthalpy of formation is usually for about 298 K, and from the elements in their standard states. It includes zero-point motion and the heat that the compound and its elements take up from 0 K, which a calculated formation energy leaves out.", "Measured: cohesive energy 2.818 eV per atom.", "Measured: density 2.52 g/cm³ (orthorhombic).", "Measured: density 2.499 g/cm³.", "Measured: density 2.5 g/cm³ (orthorhombic, single crystal).", "Measured: formation enthalpy -383.3 kJ/mol, or -0.6621 eV/atom (298.15 K, evaluated thermochemical table).", "Measured: formation enthalpy -382.8 kJ/mol (298 K).", "Measured: formation enthalpy -383 kJ/mol, or -0.661 eV per atom (at 298 K, by solution calorimetry).", "Measured: volume 13.58 Å³/atom (diffraction)."], "notes_on_the_results": {"notes": ["Through its 8 O, Na shares edges with 2 Na and 2 Cl, and corners with 4 Na and 4 Cl. Through its 4 O, Cl shares edges with 2 Na, and corners with 4 Na.", "Another structure of this formula, one from the Materials Project in space group Pnma, lies 17 meV per atom above the crystal.", "The relaxed crystal is itself among the listed phases, one from the Materials Project, and the Materials Project or the COD lists a sample in its space group.", "No moments survive from a start with parallel spins.", "The band gap is indirect, from the zone-boundary point k = (1, 0, 0) to Γ. The least direct gap lies at Γ. Here k is in the reciprocal axes of the conventional cell."]}, "run_times": {"relaxation_and_ground_state": ["r²SCAN single point, 2 runs (12 atoms): 10 s (72 k-points, spin-polarised) and 15 s (256 k-points) on 4 vCPUs (AMD EPYC).", "r²SCAN relaxation (12 atoms, 72 k-points, 6 steps): 12 s on 4 vCPUs (AMD EPYC).", "r²SCAN single point with band energies, 2 runs (12 atoms, 72 k-points): 5 s (bands at 8 k-points) and 11 s (bands at 91 k-points) on 4 vCPUs (AMD EPYC).", "Together these used 3.5 vCPU-minutes."]}}